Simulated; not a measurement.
{"formula": "NaSn4(PO4)3", "space_group": "R3c", "property": "refractive index and optical absorption", "method": {"name": "r²SCAN by independent particles, moved to HSE06's gap, without excitons, local fields, phonons or spin–orbit coupling", "program": "dft", "known_error": "In our tests on 54 crystals with direct gaps over 1.2 eV, it missed the refractive index measured below the gap by 3% on average, while Abbe numbers were about a quarter too high, and absorption near the edge was often only half the measured."}, "notes": ["Coordinates of k are in the reciprocal axes of the conventional cell.", "The remaining notes are on the crystal's structure and ground state.", "The gap in r²SCAN is typically 20 to 30% too narrow, by our tests."], "caution": "Some of these results are doubtful; see the notes after them.", "structure": {"cell": {"a": 9.649, "c": 24.315}, "sites": [["Na", "6a", 0, 0, 0.0028], ["Sn", "6a", 0, 0, 0.1489], ["Sn", "18b", 0.1382, 0.406, 0.4479], ["P", "18b", 0.005, 0.4553, 0.2421], ["O", "18b", 0.0228, 0.4821, 0.6865], ["O", "18b", 0.0453, 0.4371, 0.5662], ["O", "18b", 0.1491, 0.4019, 0.1183], ["O", "18b", 0.1718, 0.4901, 0.2612]], "relaxed_in": "r²SCAN", "starting_structure": "a measured one from the Crystallography Open Database"}, "values": {"refractive_index_at_long_wavelengths": 1.83, "electronic_permittivity": 3.37, "refractive_index_at_589_nm": 1.89, "refractive_index_at_589_nm_by_polarisation": {"across c": 1.88, "along c": 1.89}, "birefringence_at_long_wavelengths": 0.006, "birefringence_at_589_nm": 0.005, "abbe_number": 22, "onset_of_direct_absorption_at_1_per_μm_eV": 4.85, "onset_above_band_gap_eV": 0.01, "onset_of_direct_absorption_at_10_per_μm_eV": 4.95, "direct_absorption_at_589_nm_per_μm": 0, "efficiency_of_an_ideal_solar_cell_0.5_μm_thick_by_direct_absorption_percent": 0.0}, "ground_state": {"method": "r²SCAN", "program": "dft", "energy_above_hull_meV_per_atom": 0, "magnetic_order": "none"}, "notes_on_the_results": {"notes": ["Every transition is moved up by 0.64 eV, which makes the least direct gap 4.85 eV, as in HSE06. That is also its band gap, to within 0.02 eV.", "The transition across r²SCAN's least direct gap, at a point near k = (0, 0.06, 0.11), is weak: its Kane energy 2|p|²/m is 0.43 eV, as a mean over polarisations (0.62 across c and 0.05 along c). Several states lie at each end, and the Kane energy is summed over those at one end. The first transition at that point whose mean Kane energy is 1 eV or more lies 0.06 eV higher. But absorption is strong just above that gap, so the transition across the least direct gap doesn't describe the edge.", "The polarisations' onsets lie close together: their spread, from where one reaches 1 per μm to where all do, is 0.05 eV.", "Up to 12 eV, the mean ε₂, smoothed by 0.1 eV, has peaks of 5.9 at 5.3 eV, 4.7 at 6.3 eV and 2.5 at 7.6 eV.", "Spin–orbit coupling, which is left out, narrows the least direct gap by 0.07 eV, and may move the onsets by as much.", "The onsets share the error of HSE06's gap. In our tests on crystals other than halides to which it gave 4 to 6 eV, HSE06 missed 14 measured band gaps by 0.4 eV on average, nearly always too narrow, and 28 edges of absorption by as much, either way."]}, "run_times": {"this_property": ["HSE06 single point with band energies (40 atoms, 2×2×2 k-mesh, bands at 2 k-points): 68 s on 16 vCPUs (AMD EPYC).", "r²SCAN single point with independent-particle optics (40 atoms, 3×3×3 k-mesh, 285 bands, k·p interpolation between the k-points): 1.7 min on 4 vCPUs (AMD EPYC).", "r²SCAN single point with independent-particle optics (40 atoms, 3×3×3 k-mesh, 1 k-point for the optics, 74 empty bands): 58 s on 4 vCPUs (AMD EPYC).", "Together these used 29 vCPU-minutes."]}}